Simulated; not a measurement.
{"material": "amorphous SiO₂/largely crystalline HfO₂ with an oxide layer of 50% Al and 50% Dy", "family": "dipole layers between amorphous silica and largely crystalline hafnia", "design": {"dopant": "Al", "codopant": "Dy", "share": 50}, "added_cations_1e14_per_cm2": {"Al": 3.63, "Dy": 3.63}, "method": "Learned potentials made this structure. NEP89 quenched the two films, and PET-MAD relaxed them, and then, with every mass set to 25 u, melted the middle of the stack at 5000 K, held it at 3200 K for 4.5 ps, cooled it to 1400 K in 9 ps and then to 100 K, and relaxed it. r²SCAN in our DFT code at 500 eV (PAW, Γ point, dipole correction) then relaxed it for up to 12 steps, towards 0.12 eV/Å. Atoms tagged 0 stayed where the potentials put them, and those tagged 2 moved as one body. The undoped stacks' and crystalline oxides' values were calculated beforehand in our DFT code, with the same PAW files. A threshold shift is the vacuum step of a blank, which is the same stack with a layer of HfO₂, less this stack's. The learned potential is poor for open 4f shells, so it melted Y in place of Dy, and only the DFT relaxation tells the two apart. There Dy is trivalent, with its 4f electrons held in the core, so their levels are left out of the gap.", "check_against_measurements": "This method missed its check: for six elements, differences between mean shifts were 0.32 V off, where 0.25 was allowed and predicting no change gives 0.44. That supports a large change's direction, and not its size. The other quantities are unchecked. Measured with Al alone, in other stacks: +40 mV for each 10¹⁴/cm² (Suarez-Segovia et al., IEEE Electron Device Letters), and +0.12 V for 0.56 nm of its oxide (Zheng et al., IEEE Transactions on Electron Devices, 2022). Measured with Dy alone, in other stacks: about −0.25 V from a 1 nm cap, of which an unknown share reached the interface (Van Elshocht et al., Journal of Vacuum Science and Technology B 27, 209, 2009).", "limits": "There is no silicon channel, gate metal or fixed charge, and the layer was put at the interface by hand. The potentials have no explicit long-range electrostatics. PET-MAD's energies favour large dipoles more than r²SCAN's do, so it probably exaggerates differences between layers. The slab's free faces can set its gap. The melt's height is fixed by an assumed volume for each oxide, which the added thickness mostly repeats.", "note": "This is one small glass. Its step scatters from glass to glass by 0.6 to 1.2 V, depending on the layer, so only the mean of many is a prediction. A state's shares are as our DFT code divides it among the atoms, and another division would give other shares.", "caution": "Some of these results are doubtful; see the notes after them.", "zero_of_the_shifts": "The blank only adds HfO₂ to HfO₂, which should shift nothing, yet its vacuum step lies 0.26 ± 0.05 V from that of the stack with no layer, for an unknown cause. So the zero of these shifts is unsure by about that much, and those from the blank were mostly more negative than the measured ones. This layer's mean shift is negative from the blank and positive from the stack with no layer, so the calculation doesn't show which way it moves a threshold.", "threshold_shift_of_all_cells_V": {"mean": -0.203, "standard_error": 0.077, "cells": 127, "mean_from_the_stack_with_no_layer": 0.067}, "r2SCAN": {"vacuum_step_hafnia_less_silica_eV": -0.811, "slab_gap_eV": 3.892, "highest_filled_state_shares": {"O": 0.96, "Si": 0.0, "Hf": 0.04, "Al": 0.0, "Dy": 0.0}, "lowest_empty_state_shares": {"O": 0.46, "Si": 0.0, "Hf": 0.53, "Al": 0.01, "Dy": 0.0}, "threshold_shift_V": -0.651, "largest_force_left_eV_per_angstrom": 0.07, "dopants": {"Al": {"effective_coordination_number": 4.56, "oxygen_bond_angstrom": 1.81, "share_of_its_oxygens_on_Si": 0.32, "share_of_its_oxygens_on_Hf": 0.68}, "Dy": {"effective_coordination_number": 5.27, "oxygen_bond_angstrom": 2.28, "share_of_its_oxygens_on_Si": 0.55, "share_of_its_oxygens_on_Hf": 0.45}}, "Si_O_Si_bridges": 40, "oxygens_on_one_Si": 16, "O_O_bonds": 0}, "structure_from_the_learned_potentials": {"cell_angstrom": [10.5, 10.5, 29.0], "elements": "O Si O O O O O O O O O O O Si Si Si O O Si Si O O O O Si Si O Si Si O Si O Si O O O O Si O Si Si O O O Si O O O O O Si O O O O O O O Si O Si O Si O O Si Si Si Si O O O Hf O O Hf Hf O O O O O O O O O O O O Hf O O O Hf O Hf O O O O O O Hf O Hf O O Hf Hf Hf O O Hf O O O Hf Hf O O O O Hf O Hf Hf O Hf O Hf O Hf O O Hf Hf O O O Hf O O O Hf O O Al Dy O O O O Dy Al Al Dy O O Dy O Al O O O", "tags": "01100111000100001100110111110001100100111000001010010110000111100011001111121122222111212221111211212221112211212222112211212122112221122211121211111111111111111111", "positions_angstrom": [[9.02, 7.674, 6.149], [9.277, 8.319, 12.063], [5.79, 6.032, 10.542], [6.569, 7.898, 8.758], [5.704, 0.952, 7.8], [3.536, 6.099, 15.729], [8.296, 8.449, 13.33], [2.664, 1.868, 9.491], [7.184, 9.766, 6.211], [5.627, 4.313, 5.583], [6.888, 3.154, 7.467], [1.31, 3.049, 11.357], [9.786, 10.264, 6.108], [10.114, 6.482, 6.487], [3.222, 9.884, 6.429], [6.782, 3.162, 5.839], [9.641, 9.199, 17.445], [10.41, 4.62, 12.897], [4.653, 4.762, 6.848], [9.652, 3.538, 6.123], [6.102, 3.918, 12.178], [1.169, 6.174, 10.859], [3.261, 10.345, 7.981], [5.906, 2.711, 9.818], [6.011, 5.579, 12.103], [2.4, 6.234, 9.838], [2.05, 9.821, 10.274], [10.114, 9.114, 15.87], [9.175, 4.836, 8.745], [6.327, 1.685, 5.348], [5.993, 0.391, 6.276], [7.011, 10.155, 10.27], [3.204, 8.857, 10.995], [0.166, 2.249, 5.982], [3.303, 5.57, 6.424], [9.738, 6.768, 12.244], [5.41, 5.811, 7.814], [2.508, 6.942, 6.841], [4.549, 9.68, 10.639], [5.384, 2.777, 11.323], [7.701, 8.899, 9.453], [2.224, 7.022, 8.433], [3.272, 8.268, 6.348], [9.987, 6.098, 8.079], [8.67, 9.215, 6.639], [1.891, 0.118, 5.807], [8.566, 8.198, 10.605], [4.352, 3.371, 7.685], [5.569, 1.297, 11.95], [10.084, 5.055, 5.676], [0.534, 0.724, 6.511], [9.693, 4.63, 10.279], [1.067, 7.062, 6.129], [3.39, 7.32, 10.537], [3.838, 3.149, 11.425], [8.748, 9.251, 8.261], [8.274, 3.358, 5.267], [9.363, 3.619, 7.706], [5.638, 2.512, 8.273], [2.952, 8.864, 12.59], [5.838, 10.262, 11.394], [7.272, 6.059, 12.888], [10.373, 5.468, 11.502], [4.597, 10.316, 5.708], [0.81, 0.624, 8.14], [6.348, 6.304, 9.014], [2.576, 3.199, 10.414], [3.142, 6.034, 17.344], [2.168, 0.381, 9.03], [7.698, 5.417, 9.009], [6.014, 9.505, 12.815], [2.759, 4.647, 9.629], [9.135, 1.84, 14.879], [8.626, 3.79, 17.977], [6.919, 3.015, 20.111], [1.958, 0.753, 23.3], [2.892, 2.575, 18.379], [0.456, 8.931, 19.942], [3.707, 7.152, 23.732], [3.707, 9.958, 23.672], [7.206, 9.96, 23.68], [7.209, 1.902, 23.731], [3.708, 4.709, 23.678], [5.627, 0.188, 18.298], [9.978, 1.743, 16.664], [3.617, 8.867, 20.03], [8.948, 4.756, 21.724], [3.622, 1.085, 19.78], [8.956, 7.477, 21.916], [8.957, 0.755, 23.302], [5.456, 10.004, 21.719], [5.427, 3.487, 15.145], [7.214, 5.828, 15.997], [6.838, 6.5, 17.852], [1.193, 1.528, 18.89], [1.958, 6.003, 23.305], [7.046, 5.772, 19.789], [8.168, 0.774, 18.855], [8.947, 10.004, 21.718], [5.942, 4.526, 17.917], [7.206, 4.711, 23.686], [5.457, 4.755, 21.723], [5.459, 0.754, 23.304], [2.495, 9.744, 17.875], [5.584, 1.381, 19.91], [7.141, 1.676, 16.354], [3.707, 1.9, 23.73], [0.208, 3.34, 22.204], [9.086, 5.06, 19.644], [4.437, 8.854, 18.183], [1.955, 4.751, 21.722], [1.836, 6.931, 17.653], [3.71, 8.589, 22.201], [1.958, 2.225, 21.913], [5.458, 7.476, 21.919], [1.955, 10.0, 21.717], [1.982, 10.26, 19.689], [0.147, 7.558, 18.501], [0.205, 9.959, 23.67], [0.208, 7.152, 23.73], [4.404, 3.296, 19.744], [10.271, 3.421, 20.0], [0.208, 8.588, 22.2], [8.845, 6.599, 18.131], [7.208, 3.345, 22.207], [9.644, 2.089, 18.563], [7.209, 7.153, 23.733], [3.708, 3.34, 22.204], [3.324, 1.536, 16.792], [4.039, 4.722, 14.44], [0.209, 1.9, 23.729], [8.956, 6.006, 23.308], [5.46, 2.227, 21.918], [0.111, 6.222, 19.907], [7.131, 3.774, 16.462], [5.459, 6.004, 23.308], [8.958, 2.228, 21.916], [0.206, 4.71, 23.675], [6.316, 9.75, 15.347], [7.505, 10.269, 17.269], [8.909, 10.123, 15.295], [1.958, 7.474, 21.915], [2.486, 3.743, 13.941], [7.207, 8.594, 22.204], [3.478, 0.176, 14.468], [7.576, 1.092, 13.749], [7.522, 9.829, 14.018], [1.443, 10.395, 13.297], [4.688, 6.018, 13.032], [3.932, 8.907, 16.225], [0.312, 1.836, 13.722], [8.592, 3.754, 14.992], [5.477, 1.297, 14.735], [2.773, 10.365, 16.183], [5.835, 4.424, 19.742], [4.517, 8.521, 14.224], [4.48, 6.769, 18.066], [10.036, 7.597, 15.384], [8.819, 6.032, 14.323], [10.431, 9.401, 12.229], [1.053, 3.301, 13.065], [2.86, 4.472, 17.713], [1.076, 9.834, 15.465], [6.568, 8.48, 17.885]]}, "structure_after_r2SCAN": {"cell_angstrom": [10.5, 10.5, 29.0], "elements": "O Si O O O O O O O O O O O Si Si Si O O Si Si O O O O Si Si O Si Si O Si O Si O O O O Si O Si Si O O O Si O O O O O Si O O O O O O O Si O Si O Si O O Si Si Si Si O O O Hf O O Hf Hf O O O O O O O O O O O O Hf O O O Hf O Hf O O O O O O Hf O Hf O O Hf Hf Hf O O Hf O O O Hf Hf O O O O Hf O Hf Hf O Hf O Hf O Hf O O Hf Hf O O O Hf O O O Hf O O Al Dy O O O O Dy Al Al Dy O O Dy O Al O O O", "tags": "01100111000100001100110111110001100100111000001010010110000111100011001111121122222111212221111211212221112211212222112211212122112221122211121211111111111111111111", "positions_angstrom": [[9.02, 7.674, 6.149], [9.272, 8.258, 12.026], [5.768, 5.995, 10.516], [6.569, 7.898, 8.758], [5.704, 0.952, 7.8], [3.532, 5.975, 15.626], [8.254, 8.384, 13.251], [2.696, 1.852, 9.483], [7.184, 9.766, 6.211], [5.627, 4.313, 5.583], [6.888, 3.154, 7.467], [1.29, 3.048, 11.288], [9.786, 10.264, 6.108], [10.114, 6.482, 6.487], [3.222, 9.884, 6.429], [6.782, 3.162, 5.839], [9.581, 9.086, 17.317], [10.404, 4.568, 12.879], [4.653, 4.762, 6.848], [9.652, 3.538, 6.123], [6.084, 3.882, 12.178], [1.221, 6.114, 10.879], [3.261, 10.345, 7.981], [5.909, 2.703, 9.815], [6.024, 5.545, 12.07], [2.416, 6.209, 9.821], [2.045, 9.806, 10.258], [10.081, 9.027, 15.753], [9.175, 4.836, 8.745], [6.327, 1.685, 5.348], [5.993, 0.391, 6.276], [7.021, 10.142, 10.267], [3.207, 8.824, 10.946], [0.166, 2.249, 5.982], [3.303, 5.57, 6.424], [9.772, 6.727, 12.222], [5.41, 5.811, 7.814], [2.508, 6.942, 6.841], [4.542, 9.655, 10.575], [5.364, 2.756, 11.312], [7.706, 8.885, 9.45], [2.224, 7.022, 8.433], [3.272, 8.268, 6.348], [9.987, 6.098, 8.079], [8.67, 9.215, 6.639], [1.891, 0.118, 5.807], [8.569, 8.137, 10.565], [4.352, 3.371, 7.685], [5.494, 1.26, 11.91], [10.084, 5.055, 5.676], [0.534, 0.724, 6.511], [9.708, 4.614, 10.262], [1.067, 7.062, 6.129], [3.426, 7.29, 10.493], [3.826, 3.173, 11.398], [8.748, 9.251, 8.261], [8.274, 3.358, 5.267], [9.363, 3.619, 7.706], [5.638, 2.512, 8.273], [2.944, 8.788, 12.53], [5.816, 10.235, 11.355], [7.328, 5.999, 12.786], [10.397, 5.427, 11.492], [4.597, 10.316, 5.708], [0.81, 0.624, 8.14], [6.348, 6.304, 9.014], [2.573, 3.202, 10.374], [3.093, 5.91, 17.23], [2.168, 0.381, 9.03], [7.698, 5.417, 9.009], [5.966, 9.453, 12.759], [2.766, 4.629, 9.564], [9.09, 1.746, 14.758], [8.56, 3.677, 17.849], [6.834, 2.87, 19.973], [1.869, 0.612, 23.162], [2.813, 2.447, 18.249], [0.366, 8.793, 19.805], [3.618, 7.011, 23.594], [3.618, 9.818, 23.534], [7.117, 9.82, 23.542], [7.12, 1.761, 23.592], [3.619, 4.568, 23.54], [5.576, 0.054, 18.2], [9.963, 1.681, 16.518], [3.529, 8.746, 19.906], [8.859, 4.615, 21.586], [3.518, 0.964, 19.65], [8.867, 7.336, 21.778], [8.868, 0.614, 23.164], [5.367, 9.863, 21.581], [5.372, 3.365, 15.041], [7.159, 5.719, 15.88], [6.784, 6.376, 17.744], [1.117, 1.398, 18.748], [1.869, 5.863, 23.166], [6.98, 5.628, 19.664], [8.163, 0.637, 18.709], [8.858, 9.864, 21.58], [5.878, 4.41, 17.783], [7.116, 4.571, 23.548], [5.368, 4.615, 21.585], [5.37, 0.613, 23.166], [2.419, 9.603, 17.755], [5.471, 1.257, 19.794], [7.091, 1.565, 16.255], [3.618, 1.759, 23.592], [0.119, 3.199, 22.066], [9.028, 4.938, 19.519], [4.378, 8.728, 18.087], [1.866, 4.61, 21.584], [1.774, 6.797, 17.495], [3.62, 8.448, 22.063], [1.869, 2.084, 21.775], [5.369, 7.336, 21.781], [1.866, 9.859, 21.579], [1.888, 10.128, 19.557], [0.088, 7.422, 18.36], [0.116, 9.818, 23.532], [0.119, 7.011, 23.592], [4.333, 3.164, 19.597], [10.2, 3.293, 19.874], [0.119, 8.448, 22.062], [8.782, 6.482, 18.006], [7.119, 3.204, 22.069], [9.591, 1.981, 18.416], [7.12, 7.012, 23.595], [3.619, 3.2, 22.066], [3.312, 1.404, 16.689], [4.025, 4.62, 14.33], [0.12, 1.759, 23.591], [8.867, 5.865, 23.169], [5.371, 2.086, 21.78], [0.074, 6.076, 19.75], [7.069, 3.659, 16.339], [5.37, 5.864, 23.17], [8.869, 2.088, 21.778], [0.117, 4.569, 23.537], [6.294, 9.618, 15.273], [7.45, 10.126, 17.169], [8.89, 10.046, 15.177], [1.868, 7.333, 21.777], [2.455, 3.652, 13.865], [7.118, 8.453, 22.066], [3.459, 0.058, 14.387], [7.51, 1.002, 13.656], [7.483, 9.748, 13.94], [1.444, 10.333, 13.234], [4.722, 6.002, 13.008], [3.906, 8.795, 16.131], [0.27, 1.75, 13.6], [8.547, 3.651, 14.883], [5.424, 1.173, 14.677], [2.743, 10.242, 16.09], [5.767, 4.285, 19.599], [4.5, 8.391, 14.148], [4.41, 6.647, 17.971], [10.026, 7.506, 15.278], [8.823, 5.907, 14.28], [10.416, 9.351, 12.176], [1.015, 3.224, 13.002], [2.804, 4.35, 17.586], [1.041, 9.752, 15.358], [6.513, 8.35, 17.807]]}, "notes_on_the_results": {"known_limit": "Where our DFT code holds a lanthanide's 4f shell in the core, it uses pslibrary's PAW files with an added f projector. That projector was set by agreement with VASP, so a repeat in VASP isn't wholly independent. "}, "run_times": ["melt and quench of 2 cells with the learned potential PET-MAD, 64 runs (164 atoms): 2,225 to 6,183 s each on 4 vCPUs (AMD EPYC, Intel Xeon).", "r²SCAN relaxation in our DFT code, 128 runs (164 atoms): 113 to 864 s each on 16 vCPUs (AMD EPYC, Intel Xeon).", "HSE06 single point in our DFT code, 4 runs (164 atoms): 510 to 821 s each on 16 vCPUs (AMD EPYC, Intel Xeon)."]}